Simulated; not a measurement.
{"material": "amorphous La₀.₈Al₀.₂O₁.₂₉N₀.₁₄ on GaN", "family": "amorphous insulators on GaN and silicon carbide", "design": {"channel": "GaN", "host": "La", "guest": "Al", "share": 0.2, "nitrogen": 0.1}, "what": "one cell of amorphous La₀.₈Al₀.₂O₁.₂₉N₀.₁₄", "formula": "Al8La32N6O51", "method": "Quenched from the melt with the learned potential PET-MAD, which also gave the vibrations, and relaxed with its cell in r²SCAN (our DFT code). The gap with vibrations is from one snapshot, so its difference from the gap at rest is noisy. A gap is at Γ. It passes over one filled level for every 20 anions, and up to as many empty ones that are spread over fewer than ten atoms. The optical permittivity is from r²SCAN in VASP.", "check_against_measurements": {"summary": "Barriers for holes were compared with 18 photoemission values from three groups, mostly of simple oxides on GaN. A change of insulator within one group's values was 0.63 eV off, against 1.03 eV for predicting no change, but among the metal oxides alone it was hardly better than predicting no change. Barriers for electrons failed the same check (1.6 eV off, no better than no change), and oxynitrides, the interface's own dipole and the other properties are unchecked.", "properties": {"barrier for holes": {"bar": "missed, with an error in a change of 0.63 eV, where 0.5 was allowed and predicting no change gives 1.03", "least_change_taken_as_resolved": "0.65 eV"}}, "failed": {"barrier for electrons": "an error in a change of 1.63 eV, against a bar of 0.50 and 1.60 for predicting no change"}}, "known_limit": "Against 12 measured cases on GaN and SiC, ten of this method's conduction edges were within about 0.8 eV, as often high as low. MgO's was about 3 eV too low, and that of an oxide of Al and Ti 1.5 eV too high. So a change in the barrier for electrons between insulators was no better than predicting none.", "caveats": ["By our own rule, a cell is partly crystallised if its cations' strongest Bragg peak is over half a perfect crystal's. Glassy ones have 0.15 to 0.4 of it, and some lie between.", "The hybrid's gaps of these glasses can miss those of real films by about 2 eV either way. Silica's is 9.9 eV against a measured 8.9 (Afanas'ev and Stesmans, 2000), and MgO's barriers on GaN are 2.3 eV for holes and 0.1 for electrons, against a measured 1.2 and 2.8 (Supardan and colleagues, 2019)."], "quench_ps": 13.8, "partly_crystallised": false, "density_g_cm3": 5.535, "optical_permittivity_zz": 4.107, "gap_ev": {"r2scan": 2.883, "hse06": 3.669, "dielectric_dependent_pbe0": 4.342, "dielectric_dependent_pbe0_with_vibrations": 4.355}, "cations": {"Al": {"anions_around": 4.0, "median_bond_angstrom": 1.776}, "La": {"anions_around": 6.094, "median_bond_angstrom": 2.459}}, "largest_force_left_ev_angstrom": 0.042, "structure_from_learned_potential": {"lattice_angstrom": [[11.777, 0.0, 0.0], [0.0, 11.777, 0.0], [0.0, 0.0, 11.777]], "sites_fractional": [["O", 0.7786, 0.541, 0.0153], ["O", 0.555, 0.602, 0.0469], ["O", 0.0113, 0.4715, 0.3098], ["O", 0.3918, 0.4755, 0.2059], ["Al", 0.9458, 0.6716, 0.6696], ["La", 0.7015, 0.7486, 0.9827], ["O", 0.7819, 0.2467, 0.8236], ["Al", 0.5793, 0.2118, 0.3561], ["La", 0.2077, 0.4981, 0.2877], ["O", 0.4383, 0.1802, 0.3956], ["O", 0.6084, 0.3601, 0.0586], ["La", 0.9265, 0.6021, 0.1617], ["O", 0.9934, 0.1384, 0.2004], ["O", 0.8967, 0.7691, 0.0391], ["O", 0.9559, 0.7473, 0.2892], ["Al", 0.667, 0.3031, 0.1825], ["La", 0.1673, 0.1342, 0.288], ["O", 0.3582, 0.2725, 0.6388], ["La", 0.1258, 0.8103, 0.3767], ["La", 0.8441, 0.4484, 0.8317], ["O", 0.2002, 0.3146, 0.2105], ["O", 0.1152, 0.0889, 0.6715], ["La", 0.3869, 0.2941, 0.1047], ["N", 0.8148, 0.3126, 0.2202], ["La", 0.434, 0.3881, 0.797], ["La", 0.2765, 0.1114, 0.8946], ["La", 0.6259, 0.9581, 0.2051], ["O", 0.9747, 0.6027, 0.8053], ["Al", 0.765, 0.4058, 0.3386], ["O", 0.6307, 0.4841, 0.8399], ["O", 0.9572, 0.0023, 0.9381], ["La", 0.9981, 0.3301, 0.1401], ["La", 0.2595, 0.6179, 0.6338], ["Al", 0.6383, 0.4911, 0.9892], ["La", 0.0192, 0.8032, 0.8889], ["La", 0.5083, 0.8995, 0.8368], ["La", 0.449, 0.411, 0.497], ["N", 0.6594, 0.7766, 0.7933], ["La", 0.345, 0.6098, 0.0552], ["O", 0.5178, 0.5945, 0.4402], ["O", 0.0657, 0.6498, 0.5775], ["La", 0.4802, 0.7888, 0.4343], ["La", 0.7911, 0.7328, 0.4067], ["La", 0.7639, 0.9091, 0.6719], ["La", 0.1694, 0.2919, 0.6329], ["O", 0.2308, 0.4525, 0.7345], ["O", 0.5819, 0.3244, 0.6238], ["O", 0.8808, 0.0818, 0.6264], ["O", 0.2518, 0.0183, 0.4217], ["O", 0.8272, 0.3501, 0.46], ["O", 0.1989, 0.908, 0.9183], ["N", 0.8269, 0.608, 0.5874], ["O", 0.1315, 0.9359, 0.2168], ["O", 0.7726, 0.5542, 0.3121], ["O", 0.4456, 0.5359, 0.6553], ["La", 0.9732, 0.4758, 0.5085], ["Al", 0.3966, 0.036, 0.4], ["O", 0.3289, 0.429, 0.9693], ["O", 0.9665, 0.3483, 0.9469], ["La", 0.2528, 0.9369, 0.6141], ["O", 0.2376, 0.4523, 0.4832], ["N", 0.6075, 0.365, 0.3238], ["O", 0.3706, 0.0265, 0.7444], ["O", 0.3324, 0.7899, 0.738], ["La", 0.4982, 0.1344, 0.6337], ["La", 0.95, 0.948, 0.1352], ["O", 0.3911, 0.7945, 0.9754], ["O", 0.2951, 0.1061, 0.1048], ["O", 0.602, 0.1677, 0.2068], ["O", 0.4394, 0.9466, 0.2887], ["O", 0.2868, 0.7692, 0.4944], ["O", 0.0402, 0.9277, 0.502], ["O", 0.0996, 0.5249, 0.096], ["O", 0.2804, 0.7169, 0.2154], ["O", 0.6709, 0.1456, 0.4529], ["O", 0.933, 0.8148, 0.7169], ["La", 0.1327, 0.4643, 0.8991], ["La", 0.7651, 0.2524, 0.6206], ["O", 0.4467, 0.9717, 0.525], ["O", 0.6349, 0.0457, 0.7521], ["N", 0.6241, 0.9422, 0.0097], ["La", 0.5696, 0.5641, 0.2536], ["O", 0.1552, 0.2521, 0.8399], ["La", 0.6399, 0.1506, 0.9334], ["La", 0.6315, 0.6225, 0.6628], ["La", 0.8572, 0.151, 0.3534], ["Al", 0.016, 0.062, 0.561], ["N", 0.4575, 0.2087, 0.9055], ["O", 0.6287, 0.7634, 0.2826], ["O", 0.9574, 0.3511, 0.6749], ["O", 0.2013, 0.6667, 0.899], ["Al", 0.279, 0.7898, 0.8754], ["O", 0.0354, 0.1692, 0.4545], ["O", 0.8109, 0.976, 0.2693], ["La", 0.9718, 0.164, 0.8282], ["La", 0.3064, 0.9042, 0.1325], ["O", 0.6564, 0.8003, 0.539]]}, "structure_after_r2scan": {"lattice_angstrom": [[12.154, -0.171, 0.1], [-0.171, 11.55, 0.227], [0.1, 0.227, 11.894]], "sites_fractional": [["O", 0.7766, 0.5465, 0.0002], ["O", 0.562, 0.6013, 0.0416], ["O", 0.0453, 0.5667, 0.3456], ["O", 0.3966, 0.4612, 0.2029], ["Al", 0.9481, 0.6707, 0.6855], ["La", 0.7112, 0.7527, 0.979], ["O", 0.788, 0.25, 0.8152], ["Al", 0.5983, 0.218, 0.3601], ["La", 0.2106, 0.488, 0.2842], ["O", 0.4607, 0.1906, 0.3945], ["O", 0.622, 0.3551, 0.0592], ["La", 0.9283, 0.5973, 0.168], ["O", 0.98, 0.1228, 0.2152], ["O", 0.9008, 0.7658, 0.0373], ["O", 0.9392, 0.7688, 0.2734], ["Al", 0.6897, 0.3127, 0.1817], ["La", 0.1554, 0.1145, 0.3032], ["O", 0.361, 0.2728, 0.6451], ["La", 0.1049, 0.771, 0.3831], ["La", 0.8482, 0.4551, 0.8293], ["O", 0.1929, 0.2978, 0.2153], ["O", 0.1016, 0.0808, 0.6693], ["La", 0.3814, 0.2841, 0.1039], ["N", 0.8346, 0.3433, 0.2166], ["La", 0.4282, 0.389, 0.7958], ["La", 0.2773, 0.1046, 0.8904], ["La", 0.6125, 0.9655, 0.1962], ["O", 0.9944, 0.6078, 0.8173], ["Al", 0.7731, 0.4186, 0.339], ["O", 0.623, 0.4757, 0.8388], ["O", 0.9627, 0.0041, 0.9453], ["La", 0.0049, 0.3055, 0.122], ["La", 0.2611, 0.6142, 0.6206], ["Al", 0.6409, 0.4903, 0.9836], ["La", 0.0172, 0.8187, 0.8876], ["La", 0.5123, 0.9043, 0.8458], ["La", 0.4466, 0.4066, 0.4939], ["N", 0.6534, 0.7775, 0.7958], ["La", 0.3585, 0.6052, 0.0538], ["O", 0.4809, 0.5903, 0.4108], ["O", 0.0579, 0.6607, 0.5829], ["La", 0.4709, 0.7873, 0.4303], ["La", 0.776, 0.7682, 0.3763], ["La", 0.7544, 0.9083, 0.6643], ["La", 0.175, 0.2878, 0.6282], ["O", 0.2328, 0.4548, 0.735], ["O", 0.5843, 0.3263, 0.6166], ["O", 0.8731, 0.0714, 0.5922], ["O", 0.2693, 0.0754, 0.4506], ["O", 0.8337, 0.3555, 0.4567], ["O", 0.1948, 0.9041, 0.9277], ["N", 0.8328, 0.5716, 0.6443], ["O", 0.1294, 0.921, 0.2282], ["O", 0.7762, 0.5711, 0.3145], ["O", 0.4483, 0.5435, 0.6463], ["La", 0.9709, 0.4824, 0.5212], ["Al", 0.4011, 0.0494, 0.4015], ["O", 0.325, 0.4244, 0.9714], ["O", 0.9714, 0.3411, 0.9362], ["La", 0.2461, 0.9372, 0.607], ["O", 0.2407, 0.4428, 0.4844], ["N", 0.6268, 0.3719, 0.3198], ["O", 0.3709, 0.0149, 0.7437], ["O", 0.2872, 0.778, 0.7371], ["La", 0.4945, 0.1315, 0.6295], ["La", 0.9464, 0.937, 0.1475], ["O", 0.3866, 0.8004, 0.9689], ["O", 0.2906, 0.0987, 0.0967], ["O", 0.64, 0.169, 0.221], ["O", 0.4238, 0.9583, 0.2875], ["O", 0.2796, 0.7765, 0.4843], ["O", 0.0589, 0.9315, 0.4885], ["O", 0.0786, 0.4944, 0.1137], ["O", 0.2777, 0.6957, 0.2091], ["O", 0.6761, 0.1475, 0.4626], ["O", 0.9186, 0.8154, 0.7201], ["La", 0.1357, 0.4673, 0.8983], ["La", 0.761, 0.2532, 0.619], ["O", 0.4493, 0.9679, 0.5183], ["O", 0.6363, 0.0555, 0.7413], ["N", 0.6286, 0.9527, 0.0049], ["La", 0.5692, 0.5607, 0.2471], ["O", 0.1583, 0.2431, 0.8393], ["La", 0.6394, 0.1639, 0.9234], ["La", 0.6364, 0.6155, 0.6719], ["La", 0.854, 0.1475, 0.3618], ["Al", 0.0143, 0.0567, 0.5538], ["N", 0.4576, 0.2084, 0.9063], ["O", 0.6125, 0.7695, 0.2744], ["O", 0.9784, 0.3406, 0.6717], ["O", 0.2055, 0.6584, 0.9352], ["Al", 0.2696, 0.7857, 0.8817], ["O", 0.0316, 0.1717, 0.4488], ["O", 0.7912, 0.9592, 0.2796], ["La", 0.9756, 0.169, 0.8224], ["La", 0.2921, 0.8952, 0.1363], ["O", 0.6578, 0.7869, 0.5341]]}, "run_times": ["r²SCAN and HSE06 on the channel's crystal in our DFT code (4 atoms): 11 s on 16 vCPUs (Intel Xeon).", "melt, quench and vibrations of the glass with PET-MAD, 6 runs (97 atoms): 1,445 to 1,793 s each on 4 vCPUs (AMD EPYC).", "r²SCAN relaxation of the glass in our DFT code, 6 runs (97 atoms): 278 to 640 s each on 16 vCPUs (AMD EPYC, Intel Xeon).", "levels of the glass in our DFT code, once with HSE06 and twice with dielectric-dependent PBE0, 6 runs (97 atoms): 256 to 972 s each on 16 vCPUs (AMD EPYC, Intel Xeon).", "melt and quench of the insulator on the channel with PET-MAD, 10 runs (276 atoms): 503 to 1,625 s each on 16 vCPUs (AMD EPYC, Intel Xeon).", "r²SCAN relaxation of the stack in our DFT code, 10 runs (366 atoms): 636 to 1,813 s each on 16 vCPUs (Intel Xeon)."]}